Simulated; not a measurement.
{"formula": "Ta2Nb10RhAu3", "space_group": "Pmmm", "property": "electric field gradients and quadrupole couplings", "method": {"name": "r²SCAN", "program": "dft", "known_error": "These runs use's own PAW data, which differ from the ground state's."}, "notes": ["The gradients are for atoms at rest. Vzz is the tensor's principal value of largest size. A coupling is the size of eQVzz/h, for the isotope's tabulated quadrupole moment Q (Stone, IAEA, INDC(NDS)-0833, 2021). A site's number counts its element's sites in the structure's order.", "Spin–orbit coupling is left out, which can move the gradients at and beside Ta and Au. In our tests it moved some heavy elements' by next to nothing, and Bi's in Bi₂Se₃ by over half."], "caution": "Some of these results are doubtful; see the notes after them.", "values": {"sites": {"Ta": {"Vzz_1e21_V_per_m2": -7.82, "asymmetry": 0.97, "isotope": "181Ta", "quadrupole_coupling_size_MHz": 599, "highest_NQR_line_MHz": 115}, "Nb1": {"Vzz_1e21_V_per_m2": 8.65, "asymmetry": 0.16, "isotope": "93Nb", "quadrupole_coupling_size_MHz": 66.9, "highest_NQR_line_MHz": 11.1}, "Nb2": {"Vzz_1e21_V_per_m2": 10.8, "asymmetry": 0.2, "isotope": "93Nb", "quadrupole_coupling_size_MHz": 83.7, "highest_NQR_line_MHz": 13.9}, "Nb3": {"Vzz_1e21_V_per_m2": 4.97, "asymmetry": 0.01, "isotope": "93Nb", "quadrupole_coupling_size_MHz": 38.4, "highest_NQR_line_MHz": 6.4}, "Nb4": {"Vzz_1e21_V_per_m2": 8.27, "asymmetry": 0.37, "isotope": "93Nb", "quadrupole_coupling_size_MHz": 64.0, "highest_NQR_line_MHz": 10.5}, "Rh": {"Vzz_1e21_V_per_m2": 1.44, "asymmetry": 0.82}, "Au1": {"Vzz_1e21_V_per_m2": -0.38, "asymmetry": 0.79, "Vzz_axis": "along b", "isotope": "197Au", "quadrupole_coupling_size_MHz": 5.07, "highest_NQR_line_MHz": 2.78}, "Au2": {"Vzz_1e21_V_per_m2": 1.42, "asymmetry": 0.76, "Vzz_axis": "along b", "isotope": "197Au", "quadrupole_coupling_size_MHz": 18.8, "highest_NQR_line_MHz": 10.2}}}, "structure": {"cell": {"a": 5.187, "b": 5.215, "c": 10.391}, "sites": [["Ta", "2m", 0, 0.2534, 0], ["Nb", "2n", 0, 0.2489, 0.5], ["Nb", "2s", 0.5, 0, 0.1197], ["Nb", "2s", 0.5, 0, 0.3732], ["Nb", "4x", 0.2521, 0.5, 0.2459], ["Rh", "1f", 0.5, 0.5, 0], ["Au", "1h", 0.5, 0.5, 0.5], ["Au", "2q", 0, 0, 0.248]], "relaxed_in": "r²SCAN", "starting_structure": "a calculated one, made by putting other elements into a structure from the Materials Project or the Crystallography Open Database and relaxing it with the learned potential PET-OMat"}, "ground_state": {"method": "r²SCAN", "program": "dft", "energy_above_hull_meV_per_atom": 17, "magnetic_order": "none"}, "notes_on_the_results": {"notes": ["At Au1, a coarser mesh of k-points changes the gradient by 21%.", "By Löwdin's projections in the DFT code, Au1's d orbitals hold 9.41 electrons, and dxy + dx²−y² − (dxz + dyz)/2 − dz² is 0.00, with z along the axis of Vzz; Au2's d orbitals hold 9.40 electrons, and dxy + dx²−y² − (dxz + dyz)/2 − dz² is 0.00, with z along the axis of Vzz. These counts move charge from anions to cations, so they compare only between sites with like neighbours, and to about 0.03 electron. A positive imbalance makes Vzz more positive, but uneven p orbitals, which aren't counted, often outweigh it.", "The gradient at Au1 and Au2 is less sure than the known error says. Those of linear gold(I) were 11 to 38% too small, and those of square-planar gold(III) up to 1.9 mm/s off, most of all where the measured one is near zero.", "At Ta, Nb1, Nb2, Nb3, Nb4 and Rh, a coarser mesh of k-points may change the gradient by up to a quarter, or by 0.04 × 10²¹ V/m² where it is small.", "Where the asymmetry is near 1, Vzz's sign and axis say little."]}, "run_times": {"this_property": ["r²SCAN single point with electric field gradients (16 atoms, 648 k-points): 68 s on 4 vCPUs (AMD EPYC).", "r²SCAN single point with electric field gradients on a coarser k-mesh as a check (16 atoms, 320 k-points): 3.1 min on 4 vCPUs (Intel Xeon).", "r²SCAN single point (16 atoms, 320 k-points): 22 s on 16 vCPUs (AMD EPYC).", "Together these used 23 vCPU-minutes."]}}